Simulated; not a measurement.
{"formula": "Na4UTe5", "space_group": "I4/m", "property": "Bader charges", "method": {"name": "r²SCAN+rVV10, with Bader's analysis of the density", "program": "our DFT code", "known_error": "In our tests on over 100 crystals, our DFT code's and VASP's mean charges of an element differed by 0.01 e in the median, and by about 0.3 e at most, in perchlorates, where our DFT code's match a calculation with all the electrons."}, "notes": ["Sites are numbered by element in the order of the structure's list, and are given only where an element's atoms differ by 0.05 e or more.", "A Bader charge is not an oxidation state: in a salt it's usually smaller, and in an alloy it also counts how the atoms share the space.", "Our own script averages the atoms' charges, and gives any maximum of the density on a bond between two like atoms of a non-metal or metalloid to those atoms.", "Electrons between the atoms, as in an electride, count as an atom's unless the density has a maximum there.", "The values leave out spin–orbit coupling.", "The remaining notes are on the crystal's structure and ground state.", "A partly filled 5f shell has several states in r²SCAN, and a calculation can end in one that is up to 0.1 eV per atom above the lowest, with another gap and another ranking of the magnetic orders. In our tests, r²SCAN's volumes for metals with moments on uranium ran from 4% too small to 7% too large.", "DFT can miss strong correlation in the 5f bands of uranium, so the real states at the Fermi level may be quite different.", "r²SCAN+rVV10 can give a metal moments that are too large, or that the real one lacks, and can choose the wrong order."], "caution": "The crystal's structure or ground state is in some doubt; see the notes after the results.", "structure": {"cell": {"a": 10.021, "c": 6.239}, "sites": [["Na", "8h", 0.1981, 0.4107, 0], ["U", "2a", 0, 0, 0], ["Te", "2b", 0, 0, 0.5], ["Te", "8h", 0.0919, 0.7208, 0]], "relaxed_in": "r²SCAN+rVV10", "starting_structure": "a calculated one from the Alexandria database"}, "values": {"mean_charges_e": {"Na": 0.84, "U": 1.78, "Te": -1.03}, "charges_of_unlike_sites_e": {"Te1": -1.1, "Te2": -1.01}, "mean_basin_volumes_Å3": {"Na": 10.0, "U": 22.1, "Te": 50.3}}, "ground_state": {"method": "r²SCAN+rVV10", "program": "our DFT code", "energy_above_hull_meV_per_atom": 90, "magnetic_order": "antiferromagnetic"}, "notes_on_the_results": {"notes": ["The remaining notes are on the crystal's structure and ground state.", "The ground state's moments on uranium are the spins alone, without the orbital moments that spin–orbit coupling brings. The real moments on uranium, and their order, may be quite different, and in many such metals they vanish.", "In its magnetic order, a distortion strains the crystal by up to 0.4%, which is averaged out in the structure that is given."]}, "run_times": {"this_property": ["Our DFT code, r²SCAN+rVV10 single point with Bader charges (20 atoms, 180 k-points, spin-polarised): 4.0 min on 16 vCPUs (Intel Xeon)."]}}